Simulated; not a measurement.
{"material": "amorphous Ta₀.₆Nb₀.₄O₁.₅₂N₀.₆₅ on GaN", "family": "amorphous insulators on GaN and silicon carbide", "design": {"channel": "GaN", "host": "Ta", "guest": "Nb", "share": 0.4, "nitrogen": 0.3}, "what": "one periodic stack of amorphous Ta₀.₆Nb₀.₄O₁.₅₂N₀.₆₅ and GaN(0001), with two interfaces", "formula": "Ga120Nb14Ta21H18N145O59", "method": "Quenched from the melt with the learned potential PET-MAD, and partly relaxed in r²SCAN with the channel's inner planes held. The barriers use this stack's line-up, HSE06 edges for the channel, and dielectric-dependent PBE0 edges for the vibrating glass. The channel is two mirrored halves, whose backs are capped with hydrogen and face each other across a gap.", "check_against_measurements": {"summary": "Barriers for holes were compared with 18 photoemission values from three groups, mostly of simple oxides on GaN. A change of insulator within one group's values was 0.63 eV off, against 1.03 eV for predicting no change, but among the metal oxides alone it was hardly better than predicting no change. Barriers for electrons failed the same check (1.6 eV off, no better than no change), and oxynitrides, the interface's own dipole and the other properties are unchecked.", "properties": {"barrier for holes": {"bar": "missed, with an error in a change of 0.63 eV, where 0.5 was allowed and predicting no change gives 1.03", "least_change_taken_as_resolved": "0.65 eV"}}, "failed": {"barrier for electrons": "an error in a change of 1.63 eV, against a bar of 0.50 and 1.60 for predicting no change"}}, "known_limit": "Against 12 measured cases on GaN and SiC, ten of this method's conduction edges were within about 0.8 eV, as often high as low. MgO's was about 3 eV too low, and that of an oxide of Al and Ti 1.5 eV too high. So a change in the barrier for electrons between insulators was no better than predicting none.", "caveats": ["By our own rule, a cell is partly crystallised if its cations' strongest Bragg peak is over half a perfect crystal's. Glassy ones have 0.15 to 0.4 of it, and some lie between.", "The hybrid's gaps of these glasses can miss those of real films by about 2 eV either way. Silica's is 9.9 eV against a measured 8.9 (Afanas'ev and Stesmans, 2000), and MgO's barriers on GaN are 2.3 eV for holes and 0.1 for electrons, against a measured 1.2 and 2.8 (Supardan and colleagues, 2019)."], "against_photoemission": "This very pair wasn't compared. In the check's Ta₂O₅ on GaN, the insulator's conduction edge over the channel's valence edge is 0.78 eV above one group's measured value, and the barrier for holes is 0.44 eV above one group's measured value. Nitrogen moves the valence edge, and this design may miss by another amount.", "quench_ps": 13.8, "partly_crystallised": false, "strongest_bragg_peak_of_the_cations": 0.261, "barriers_ev": {"electrons": 0.353, "holes": -0.004}, "r2scan_gap_at_one_k_point_ev": 1.881, "largest_force_left_ev_angstrom": 0.08, "structure_from_learned_potential": {"lattice_angstrom": [[9.567, 5.524, 0.0], [-9.567, 5.524, 0.0], [0.0, 0.0, 46.518]], "sites_fractional": [["Ga", 0.001, 0.5015, 0.6024], ["Ga", 0.1679, 0.8353, 0.6019], ["Ga", 0.9974, 0.9956, 0.6049], ["Ga", 0.1663, 0.3356, 0.6033], ["Ga", 0.3355, 0.6663, 0.601], ["Ga", 0.3346, 0.1676, 0.6021], ["Ga", 0.5022, 0.4985, 0.6028], ["Ga", 0.6683, 0.8336, 0.6013], ["Ga", 0.4999, 0.0002, 0.6033], ["Ga", 0.6683, 0.3355, 0.6031], ["Ga", 0.8343, 0.6656, 0.6035], ["Ga", 0.8382, 0.1688, 0.6029], ["N", 0.1689, 0.6681, 0.5896], ["N", 0.3348, 0.0017, 0.5891], ["N", 0.1644, 0.1654, 0.5911], ["N", 0.3353, 0.4983, 0.5888], ["N", 0.5014, 0.8357, 0.5887], ["N", 0.5015, 0.3333, 0.5886], ["N", 0.668, 0.6658, 0.589], ["N", 0.8351, 0.0008, 0.5889], ["N", 0.6687, 0.1676, 0.5907], ["N", 0.8341, 0.4994, 0.5888], ["N", 0.0002, 0.8334, 0.5887], ["N", 0.0007, 0.3351, 0.5888], ["Ga", 0.1666, 0.6667, 0.5471], ["Ga", 0.3337, 0.0003, 0.5471], ["Ga", 0.1656, 0.166, 0.548], ["Ga", 0.3337, 0.4992, 0.5471], ["Ga", 0.5005, 0.8342, 0.5469], ["Ga", 0.5006, 0.3337, 0.547], ["Ga", 0.6672, 0.6663, 0.5472], ["Ga", 0.8342, 0.0003, 0.5473], ["Ga", 0.6672, 0.167, 0.5478], ["Ga", 0.8334, 0.5001, 0.5473], ["Ga", 0.9995, 0.8335, 0.5473], ["Ga", 1.0, 0.3335, 0.5472], ["N", 0.0, 0.5, 0.5336], ["N", 0.1667, 0.8333, 0.5336], ["N", 0.0, 0.0, 0.5336], ["N", 0.1667, 0.3333, 0.5336], ["N", 0.3333, 0.6667, 0.5336], ["N", 0.3333, 0.1667, 0.5336], ["N", 0.5, 0.5, 0.5336], ["N", 0.6667, 0.8333, 0.5336], ["N", 0.5, 0.0, 0.5336], ["N", 0.6667, 0.3333, 0.5336], ["N", 0.8333, 0.6667, 0.5336], ["N", 0.8333, 0.1667, 0.5336], ["Ga", 0.0, 0.5, 0.4915], ["Ga", 0.1667, 0.8333, 0.4915], ["Ga", 0.0, 0.0, 0.4915], ["Ga", 0.1667, 0.3333, 0.4915], ["Ga", 0.3333, 0.6667, 0.4915], ["Ga", 0.3333, 0.1667, 0.4915], ["Ga", 0.5, 0.5, 0.4915], ["Ga", 0.6667, 0.8333, 0.4915], ["Ga", 0.5, 0.0, 0.4915], ["Ga", 0.6667, 0.3333, 0.4915], ["Ga", 0.8333, 0.6667, 0.4915], ["Ga", 0.8333, 0.1667, 0.4915], ["N", 0.1667, 0.6667, 0.4777], ["N", 0.3333, 1.0, 0.4777], ["N", 0.1667, 0.1667, 0.4777], ["N", 0.3333, 0.5, 0.4777], ["N", 0.5, 0.8333, 0.4777], ["N", 0.5, 0.3333, 0.4777], ["N", 0.6667, 0.6667, 0.4777], ["N", 0.8333, 1.0, 0.4777], ["N", 0.6667, 0.1667, 0.4777], ["N", 0.8333, 0.5, 0.4777], ["N", 0.0, 0.8333, 0.4777], ["N", 1.0, 0.3333, 0.4777], ["Ga", 0.1667, 0.6667, 0.4357], ["Ga", 0.3333, 1.0, 0.4357], ["Ga", 0.1667, 0.1667, 0.4357], ["Ga", 0.3333, 0.5, 0.4357], ["Ga", 0.5, 0.8333, 0.4357], ["Ga", 0.5, 0.3333, 0.4357], ["Ga", 0.6667, 0.6667, 0.4357], ["Ga", 0.8333, 1.0, 0.4357], ["Ga", 0.6667, 0.1667, 0.4357], ["Ga", 0.8333, 0.5, 0.4357], ["Ga", 0.0, 0.8333, 0.4357], ["Ga", 1.0, 0.3333, 0.4357], ["N", 0.0, 0.5, 0.4219], ["N", 0.1667, 0.8333, 0.4219], ["N", 0.0, 0.0, 0.4219], ["N", 0.1667, 0.3333, 0.4219], ["N", 0.3333, 0.6667, 0.4219], ["N", 0.3333, 0.1667, 0.4219], ["N", 0.5, 0.5, 0.4219], ["N", 0.6667, 0.8333, 0.4219], ["N", 0.5, 0.0, 0.4219], ["N", 0.6667, 0.3333, 0.4219], ["N", 0.8333, 0.6667, 0.4219], ["N", 0.8333, 0.1667, 0.4219], ["Ga", 0.0, 0.5, 0.3798], ["Ga", 0.1667, 0.8333, 0.3798], ["Ga", 0.0, 0.0, 0.3798], ["Ga", 0.1667, 0.3333, 0.3798], ["Ga", 0.3333, 0.6667, 0.3798], ["Ga", 0.3333, 0.1667, 0.3798], ["Ga", 0.5, 0.5, 0.3798], ["Ga", 0.6667, 0.8333, 0.3798], ["Ga", 0.5, 0.0, 0.3798], ["Ga", 0.6667, 0.3333, 0.3798], ["Ga", 0.8333, 0.6667, 0.3798], ["Ga", 0.8333, 0.1667, 0.3798], ["N", 0.1667, 0.6667, 0.3661], ["N", 0.3333, 1.0, 0.3661], ["N", 0.1667, 0.1667, 0.3661], ["N", 0.3333, 0.5, 0.3661], ["N", 0.5, 0.8333, 0.3661], ["N", 0.5, 0.3333, 0.3661], ["N", 0.6667, 0.6667, 0.3661], ["N", 0.8333, 1.0, 0.3661], ["N", 0.6667, 0.1667, 0.3661], ["N", 0.8333, 0.5, 0.3661], ["N", 0.0, 0.8333, 0.3661], ["N", 1.0, 0.3333, 0.3661], ["H", 0.3333, 1.0, 0.3441], ["H", 0.1667, 0.1667, 0.3441], ["H", 0.3333, 0.5, 0.3441], ["H", 0.5, 0.8333, 0.3441], ["H", 0.6667, 0.6667, 0.3441], ["H", 0.6667, 0.1667, 0.3441], ["H", 0.8333, 0.5, 0.3441], ["H", 0.0, 0.8333, 0.3441], ["H", 1.0, 0.3333, 0.3441], ["Ga", 0.0035, 0.4999, 0.9992], ["Ga", 0.1655, 0.8329, 0.9996], ["Ga", 0.9944, 0.996, 0.999], ["Ga", 0.1689, 0.3347, 0.0008], ["Ga", 0.3355, 0.6649, 0.0001], ["Ga", 0.3313, 0.1634, 0.0003], ["Ga", 0.5048, 0.4968, 0.0007], ["Ga", 0.6676, 0.8275, 0.004], ["Ga", 0.5019, 0.9986, 0.0011], ["Ga", 0.6692, 0.3314, 0.9992], ["Ga", 0.8361, 0.6676, 0.9965], ["Ga", 0.8349, 0.1689, 0.0001], ["N", 0.1698, 0.667, 0.0134], ["N", 0.3343, 0.9975, 0.0135], ["N", 0.1632, 0.1646, 0.0133], ["N", 0.339, 0.5002, 0.0138], ["N", 0.5001, 0.8308, 0.0146], ["N", 0.5001, 0.3266, 0.0138], ["N", 0.6712, 0.662, 0.0147], ["N", 0.832, 0.0011, 0.0139], ["N", 0.667, 0.166, 0.0138], ["N", 0.8356, 0.5007, 0.0125], ["N", 0.9978, 0.8318, 0.0138], ["N", 0.0021, 0.3344, 0.0142], ["Ga", 0.167, 0.6668, 0.0554], ["Ga", 0.3331, 0.9994, 0.0557], ["Ga", 0.1659, 0.1661, 0.0555], ["Ga", 0.3345, 0.5004, 0.0558], ["Ga", 0.4994, 0.8328, 0.0563], ["Ga", 0.5002, 0.332, 0.0557], ["Ga", 0.6681, 0.6651, 0.0562], ["Ga", 0.8343, 0.0011, 0.056], ["Ga", 0.6669, 0.1671, 0.0558], ["Ga", 0.8338, 0.5009, 0.0548], ["Ga", 0.9989, 0.8325, 0.0554], ["Ga", 0.0004, 0.334, 0.0559], ["N", 0.0, 0.5, 0.0696], ["N", 0.1667, 0.8333, 0.0696], ["N", 0.0, 0.0, 0.0696], ["N", 0.1667, 0.3333, 0.0696], ["N", 0.3333, 0.6667, 0.0696], ["N", 0.3333, 0.1667, 0.0696], ["N", 0.5, 0.5, 0.0696], ["N", 0.6667, 0.8333, 0.0696], ["N", 0.5, 0.0, 0.0696], ["N", 0.6667, 0.3333, 0.0696], ["N", 0.8333, 0.6667, 0.0696], ["N", 0.8333, 0.1667, 0.0696], ["Ga", 0.0, 0.5, 0.1117], ["Ga", 0.1667, 0.8333, 0.1117], ["Ga", 0.0, 0.0, 0.1117], ["Ga", 0.1667, 0.3333, 0.1117], ["Ga", 0.3333, 0.6667, 0.1117], ["Ga", 0.3333, 0.1667, 0.1117], ["Ga", 0.5, 0.5, 0.1117], ["Ga", 0.6667, 0.8333, 0.1117], ["Ga", 0.5, 0.0, 0.1117], ["Ga", 0.6667, 0.3333, 0.1117], ["Ga", 0.8333, 0.6667, 0.1117], ["Ga", 0.8333, 0.1667, 0.1117], ["N", 0.1667, 0.6667, 0.1254], ["N", 0.3333, 1.0, 0.1254], ["N", 0.1667, 0.1667, 0.1254], ["N", 0.3333, 0.5, 0.1254], ["N", 0.5, 0.8333, 0.1254], ["N", 0.5, 0.3333, 0.1254], ["N", 0.6667, 0.6667, 0.1254], ["N", 0.8333, 1.0, 0.1254], ["N", 0.6667, 0.1667, 0.1254], ["N", 0.8333, 0.5, 0.1254], ["N", 0.0, 0.8333, 0.1254], ["N", 1.0, 0.3333, 0.1254], ["Ga", 0.1667, 0.6667, 0.1675], ["Ga", 0.3333, 1.0, 0.1675], ["Ga", 0.1667, 0.1667, 0.1675], ["Ga", 0.3333, 0.5, 0.1675], ["Ga", 0.5, 0.8333, 0.1675], ["Ga", 0.5, 0.3333, 0.1675], ["Ga", 0.6667, 0.6667, 0.1675], ["Ga", 0.8333, 1.0, 0.1675], ["Ga", 0.6667, 0.1667, 0.1675], ["Ga", 0.8333, 0.5, 0.1675], ["Ga", 0.0, 0.8333, 0.1675], ["Ga", 1.0, 0.3333, 0.1675], ["N", 0.0, 0.5, 0.1813], ["N", 0.1667, 0.8333, 0.1813], ["N", 0.0, 0.0, 0.1813], ["N", 0.1667, 0.3333, 0.1813], ["N", 0.3333, 0.6667, 0.1813], ["N", 0.3333, 0.1667, 0.1813], ["N", 0.5, 0.5, 0.1813], ["N", 0.6667, 0.8333, 0.1813], ["N", 0.5, 0.0, 0.1813], ["N", 0.6667, 0.3333, 0.1813], ["N", 0.8333, 0.6667, 0.1813], ["N", 0.8333, 0.1667, 0.1813], ["Ga", 0.0, 0.5, 0.2233], ["Ga", 0.1667, 0.8333, 0.2233], ["Ga", 0.0, 0.0, 0.2233], ["Ga", 0.1667, 0.3333, 0.2233], ["Ga", 0.3333, 0.6667, 0.2233], ["Ga", 0.3333, 0.1667, 0.2233], ["Ga", 0.5, 0.5, 0.2233], ["Ga", 0.6667, 0.8333, 0.2233], ["Ga", 0.5, 0.0, 0.2233], ["Ga", 0.6667, 0.3333, 0.2233], ["Ga", 0.8333, 0.6667, 0.2233], ["Ga", 0.8333, 0.1667, 0.2233], ["N", 0.1667, 0.6667, 0.2371], ["N", 0.3333, 1.0, 0.2371], ["N", 0.1667, 0.1667, 0.2371], ["N", 0.3333, 0.5, 0.2371], ["N", 0.5, 0.8333, 0.2371], ["N", 0.5, 0.3333, 0.2371], ["N", 0.6667, 0.6667, 0.2371], ["N", 0.8333, 1.0, 0.2371], ["N", 0.6667, 0.1667, 0.2371], ["N", 0.8333, 0.5, 0.2371], ["N", 0.0, 0.8333, 0.2371], ["N", 1.0, 0.3333, 0.2371], ["H", 0.3333, 1.0, 0.259], ["H", 0.1667, 0.1667, 0.259], ["H", 0.3333, 0.5, 0.259], ["H", 0.5, 0.8333, 0.259], ["H", 0.6667, 0.6667, 0.259], ["H", 0.6667, 0.1667, 0.259], ["H", 0.8333, 0.5, 0.259], ["H", 0.0, 0.8333, 0.259], ["H", 1.0, 0.3333, 0.259], ["O", 0.4665, 0.4153, 0.8526], ["Ta", 0.0762, 0.4136, 0.672], ["Ta", 0.8731, 0.7247, 0.8181], ["O", 0.5389, 0.4744, 0.963], ["Ta", 0.0119, 0.8218, 0.6633], ["O", 0.3117, 0.7292, 0.7572], ["O", 0.7405, 0.7987, 0.8149], ["N", 0.4515, 0.8265, 0.904], ["O", 0.1704, 0.6616, 0.9125], ["O", 0.9855, 0.9669, 0.764], ["O", 0.2366, 0.9257, 0.7455], ["Ta", 0.7326, 0.0224, 0.7285], ["O", 0.2319, 0.769, 0.8538], ["O", 0.2085, 0.353, 0.8579], ["Ta", 0.0333, 0.1643, 0.7732], ["Nb", 0.4155, 0.9604, 0.7642], ["Nb", 0.1444, 0.7372, 0.8168], ["O", 0.616, 0.4159, 0.7514], ["O", 0.7181, 0.2024, 0.7291], ["Ta", 0.6051, 0.3694, 0.7909], ["O", 0.3518, 0.4624, 0.808], ["N", 0.6445, 0.3005, 0.8506], ["O", 0.8429, 0.2045, 0.9613], ["N", 0.9279, 0.3091, 0.8488], ["N", 0.176, 0.915, 0.9041], ["Nb", 0.508, 0.6663, 0.6591], ["N", 0.8574, 0.6574, 0.6434], ["O", 0.5213, 0.9818, 0.9613], ["N", 0.706, 0.9279, 0.9167], ["O", 0.0894, 0.2795, 0.6977], ["N", 0.022, 0.515, 0.9576], ["O", 0.9729, 0.0771, 0.8668], ["N", 0.2019, 0.1885, 0.743], ["Ta", 0.0869, 0.9906, 0.8739], ["N", 0.0263, 0.3534, 0.9115], ["N", 0.5035, 0.9294, 0.7287], ["O", 0.6959, 0.908, 0.7604], ["O", 0.7594, 0.3332, 0.7955], ["O", 0.9032, 0.3812, 0.688], ["O", 0.8301, 0.9612, 0.7025], ["Ta", 0.8455, 0.3178, 0.9315], ["O", 0.3542, 0.5439, 0.7397], ["Ta", 0.2461, 0.3565, 0.7223], ["Nb", 0.6064, 0.2756, 0.7243], ["Nb", 0.2901, 0.5631, 0.7825], ["N", 0.5499, 0.6706, 0.8615], ["O", 0.4864, 0.1491, 0.7558], ["N", 0.0154, 0.8532, 0.8431], ["O", 0.8348, 0.4821, 0.9154], ["Ta", 0.5264, 0.8382, 0.9425], ["N", 0.9679, 0.9723, 0.9581], ["O", 0.1633, 0.854, 0.6416], ["O", 0.5169, 0.7114, 0.6986], ["Ta", 0.4835, 0.2257, 0.8738], ["O", 0.3673, 0.2032, 0.6417], ["O", 0.6523, 0.7926, 0.9644], ["O", 0.158, 0.3698, 0.6416], ["Nb", 0.3688, 0.7231, 0.7185], ["O", 0.3565, 0.6758, 0.9591], ["O", 0.6587, 0.9705, 0.8465], ["O", 0.4832, 0.7137, 0.7992], ["O", 0.666, 0.3577, 0.6433], ["Ta", 0.8466, 0.5069, 0.6692], ["O", 0.1841, 0.3802, 0.9621], ["Nb", 0.6249, 0.9919, 0.886], ["Ta", 0.298, 0.268, 0.829], ["O", 0.0727, 0.9393, 0.6986], ["N", 0.5101, 0.502, 0.6451], ["O", 0.6763, 0.4316, 0.6942], ["O", 0.666, 0.0288, 0.685], ["O", 0.1467, 0.3684, 0.7659], ["N", 0.8334, 0.6659, 0.9536], ["O", 0.2975, 0.1384, 0.9613], ["Ta", 0.6645, 0.4783, 0.9359], ["O", 0.649, 0.6371, 0.914], ["N", 0.6757, 0.5439, 0.8114], ["N", 0.4753, 0.1645, 0.6939], ["N", 0.962, 0.9594, 0.646], ["O", 0.3633, 0.6674, 0.6405], ["O", 0.6952, 0.3409, 0.9585], ["Ta", 0.8182, 0.9925, 0.6622], ["O", 0.4839, 0.0003, 0.6428], ["O", 0.5598, 0.9982, 0.7914], ["N", 0.5286, 0.3653, 0.9044], ["N", 0.6629, 0.8306, 0.6431], ["Nb", 0.4884, 0.5244, 0.8895], ["N", 0.134, 0.8271, 0.9595], ["Ta", 0.4808, 0.9981, 0.6824], ["O", 0.2188, 0.5521, 0.6943], ["Nb", 0.6872, 0.9413, 0.8043], ["O", 0.3374, 0.5157, 0.9097], ["N", 0.2809, 0.132, 0.8584], ["O", 0.2867, 0.8857, 0.7985], ["Nb", 0.1818, 0.4954, 0.9339], ["O", 0.1471, 0.1349, 0.9097], ["Nb", 0.5414, 0.6068, 0.8246], ["Ta", 0.147, 0.0192, 0.9387], ["O", 0.9269, 0.8638, 0.9029], ["N", 0.1589, 0.585, 0.8032], ["O", 0.1277, 0.1765, 0.8081], ["Nb", 0.2961, 0.852, 0.8898], ["O", 0.9235, 0.586, 0.8359], ["N", 0.4235, 0.2524, 0.8038], ["O", 0.8631, 0.1592, 0.6426], ["O", 0.9951, 0.4971, 0.6426], ["Nb", 0.4946, 0.3364, 0.6655], ["Ta", 0.8225, 0.3837, 0.8342], ["Ta", 0.8107, 0.8345, 0.9339], ["O", 0.9938, 0.7367, 0.7897], ["Nb", 0.022, 0.6699, 0.9375], ["O", 0.8621, 0.0903, 0.799], ["Ta", 0.0347, 0.2685, 0.8738], ["Ta", 0.1201, 0.9924, 0.7364], ["N", 0.4668, 0.0427, 0.8828], ["O", 0.3196, 0.8162, 0.6893], ["O", 0.9067, 0.1568, 0.7442], ["O", 0.3832, 0.3672, 0.6971], ["O", 0.7343, 0.1818, 0.9039], ["O", 0.9677, 0.6641, 0.6911]]}, "structure_after_r2scan": {"lattice_angstrom": [[9.567, 5.524, 0.0], [-9.567, 5.524, 0.0], [0.0, 0.0, 46.518]], "sites_fractional": [["Ga", 0.9994, 0.5023, 0.6025], ["Ga", 0.1672, 0.8371, 0.602], ["Ga", 0.9958, 0.9968, 0.605], ["Ga", 0.1653, 0.3375, 0.6035], ["Ga", 0.3345, 0.6679, 0.6014], ["Ga", 0.3339, 0.1699, 0.6026], ["Ga", 0.5014, 0.5011, 0.6036], ["Ga", 0.6669, 0.8348, 0.6019], ["Ga", 0.4985, 0.0017, 0.6039], ["Ga", 0.6664, 0.3372, 0.6037], ["Ga", 0.8337, 0.6669, 0.6035], ["Ga", 0.8365, 0.17, 0.6028], ["N", 0.1678, 0.6694, 0.5897], ["N", 0.3343, 0.0039, 0.5893], ["N", 0.1635, 0.1672, 0.5912], ["N", 0.3345, 0.5002, 0.589], ["N", 0.5004, 0.8374, 0.589], ["N", 0.5007, 0.3358, 0.589], ["N", 0.6672, 0.6676, 0.5892], ["N", 0.8336, 0.0019, 0.589], ["N", 0.6672, 0.1692, 0.5909], ["N", 0.8327, 0.5, 0.5889], ["N", 0.9997, 0.835, 0.5887], ["N", 0.9996, 0.3363, 0.5888], ["Ga", 0.1666, 0.6669, 0.5473], ["Ga", 0.3337, 0.0007, 0.5473], ["Ga", 0.1656, 0.1663, 0.5482], ["Ga", 0.3337, 0.4995, 0.5473], ["Ga", 0.5004, 0.8344, 0.5472], ["Ga", 0.5005, 0.3341, 0.5473], ["Ga", 0.6669, 0.6664, 0.5474], ["Ga", 0.8339, 0.0002, 0.5473], ["Ga", 0.6668, 0.1673, 0.548], ["Ga", 0.833, 0.5, 0.5474], ["Ga", 0.9994, 0.8337, 0.5474], ["Ga", 1.0, 0.3337, 0.5472], ["N", 0.0, 0.5, 0.5336], ["N", 0.1667, 0.8333, 0.5336], ["N", 0.0, 0.0, 0.5336], ["N", 0.1667, 0.3333, 0.5336], ["N", 0.3333, 0.6667, 0.5336], ["N", 0.3333, 0.1667, 0.5336], ["N", 0.5, 0.5, 0.5336], ["N", 0.6667, 0.8333, 0.5336], ["N", 0.5, 0.0, 0.5336], ["N", 0.6667, 0.3333, 0.5336], ["N", 0.8333, 0.6667, 0.5336], ["N", 0.8333, 0.1667, 0.5336], ["Ga", 0.0, 0.5, 0.4915], ["Ga", 0.1667, 0.8333, 0.4915], ["Ga", 0.0, 0.0, 0.4915], ["Ga", 0.1667, 0.3333, 0.4915], ["Ga", 0.3333, 0.6667, 0.4915], ["Ga", 0.3333, 0.1667, 0.4915], ["Ga", 0.5, 0.5, 0.4915], ["Ga", 0.6667, 0.8333, 0.4915], ["Ga", 0.5, 0.0, 0.4915], ["Ga", 0.6667, 0.3333, 0.4915], ["Ga", 0.8333, 0.6667, 0.4915], ["Ga", 0.8333, 0.1667, 0.4915], ["N", 0.1667, 0.6667, 0.4777], ["N", 0.3333, 1.0, 0.4777], ["N", 0.1667, 0.1667, 0.4777], ["N", 0.3333, 0.5, 0.4777], ["N", 0.5, 0.8333, 0.4777], ["N", 0.5, 0.3333, 0.4777], ["N", 0.6667, 0.6667, 0.4777], ["N", 0.8333, 1.0, 0.4777], ["N", 0.6667, 0.1667, 0.4777], ["N", 0.8333, 0.5, 0.4777], ["N", 0.0, 0.8333, 0.4777], ["N", 1.0, 0.3333, 0.4777], ["Ga", 0.1667, 0.6667, 0.4357], ["Ga", 0.3333, 1.0, 0.4357], ["Ga", 0.1667, 0.1667, 0.4357], ["Ga", 0.3333, 0.5, 0.4357], ["Ga", 0.5, 0.8333, 0.4357], ["Ga", 0.5, 0.3333, 0.4357], ["Ga", 0.6667, 0.6667, 0.4357], ["Ga", 0.8333, 1.0, 0.4357], ["Ga", 0.6667, 0.1667, 0.4357], ["Ga", 0.8333, 0.5, 0.4357], ["Ga", 0.0, 0.8333, 0.4357], ["Ga", 1.0, 0.3333, 0.4357], ["N", 0.0, 0.5, 0.4219], ["N", 0.1667, 0.8333, 0.4219], ["N", 0.0, 0.0, 0.4219], ["N", 0.1667, 0.3333, 0.4219], ["N", 0.3333, 0.6667, 0.4219], ["N", 0.3333, 0.1667, 0.4219], ["N", 0.5, 0.5, 0.4219], ["N", 0.6667, 0.8333, 0.4219], ["N", 0.5, 0.0, 0.4219], ["N", 0.6667, 0.3333, 0.4219], ["N", 0.8333, 0.6667, 0.4219], ["N", 0.8333, 0.1667, 0.4219], ["Ga", 0.0, 0.5, 0.3798], ["Ga", 0.1667, 0.8333, 0.3798], ["Ga", 0.0, 0.0, 0.3798], ["Ga", 0.1667, 0.3333, 0.3798], ["Ga", 0.3333, 0.6667, 0.3798], ["Ga", 0.3333, 0.1667, 0.3798], ["Ga", 0.5, 0.5, 0.3798], ["Ga", 0.6667, 0.8333, 0.3798], ["Ga", 0.5, 0.0, 0.3798], ["Ga", 0.6667, 0.3333, 0.3798], ["Ga", 0.8333, 0.6667, 0.3798], ["Ga", 0.8333, 0.1667, 0.3798], ["N", 0.1667, 0.6667, 0.3661], ["N", 0.3333, 1.0, 0.3661], ["N", 0.1667, 0.1667, 0.3661], ["N", 0.3333, 0.5, 0.3661], ["N", 0.5, 0.8333, 0.3661], ["N", 0.5, 0.3333, 0.3661], ["N", 0.6667, 0.6667, 0.3661], ["N", 0.8333, 1.0, 0.3661], ["N", 0.6667, 0.1667, 0.3661], ["N", 0.8333, 0.5, 0.3661], ["N", 0.0, 0.8333, 0.3661], ["N", 1.0, 0.3333, 0.3661], ["H", 0.3333, 1.0, 0.3441], ["H", 0.1667, 0.1667, 0.3441], ["H", 0.3333, 0.5, 0.3441], ["H", 0.5, 0.8333, 0.3441], ["H", 0.6667, 0.6667, 0.3441], ["H", 0.6667, 0.1667, 0.3441], ["H", 0.8333, 0.5, 0.3441], ["H", 0.0, 0.8333, 0.3441], ["H", 1.0, 0.3333, 0.3441], ["Ga", 0.0023, 0.4996, 0.9991], ["Ga", 0.1633, 0.832, 0.9996], ["Ga", 0.9929, 0.9954, 0.9989], ["Ga", 0.1678, 0.335, 0.0007], ["Ga", 0.3346, 0.6645, 0.0004], ["Ga", 0.3294, 0.1625, 0.0], ["Ga", 0.5037, 0.496, 0.0009], ["Ga", 0.6662, 0.8271, 0.0038], ["Ga", 0.5012, 0.9986, 0.0011], ["Ga", 0.6681, 0.3308, 0.9995], ["Ga", 0.8344, 0.6669, 0.9966], ["Ga", 0.8342, 0.1689, 0.0001], ["N", 0.1688, 0.6667, 0.0134], ["N", 0.3329, 0.997, 0.0133], ["N", 0.1622, 0.1646, 0.0131], ["N", 0.3384, 0.5, 0.0139], ["N", 0.4994, 0.8308, 0.0147], ["N", 0.4987, 0.3253, 0.0138], ["N", 0.6698, 0.6618, 0.0147], ["N", 0.8308, 0.0007, 0.0138], ["N", 0.6664, 0.1656, 0.0139], ["N", 0.8345, 0.5002, 0.0126], ["N", 0.9965, 0.8316, 0.0139], ["N", 0.0013, 0.3345, 0.0142], ["Ga", 0.1667, 0.6668, 0.0554], ["Ga", 0.3329, 0.9993, 0.0555], ["Ga", 0.1656, 0.1661, 0.0553], ["Ga", 0.3344, 0.5003, 0.0558], ["Ga", 0.4993, 0.8329, 0.0563], ["Ga", 0.5, 0.3317, 0.0557], ["Ga", 0.668, 0.6653, 0.0561], ["Ga", 0.8341, 0.001, 0.0559], ["Ga", 0.6668, 0.167, 0.0558], ["Ga", 0.8338, 0.501, 0.0548], ["Ga", 0.9986, 0.8325, 0.0553], ["Ga", 0.0002, 0.3341, 0.0558], ["N", 0.0, 0.5, 0.0696], ["N", 0.1667, 0.8333, 0.0696], ["N", 0.0, 0.0, 0.0696], ["N", 0.1667, 0.3333, 0.0696], ["N", 0.3333, 0.6667, 0.0696], ["N", 0.3333, 0.1667, 0.0696], ["N", 0.5, 0.5, 0.0696], ["N", 0.6667, 0.8333, 0.0696], ["N", 0.5, 0.0, 0.0696], ["N", 0.6667, 0.3333, 0.0696], ["N", 0.8333, 0.6667, 0.0696], ["N", 0.8333, 0.1667, 0.0696], ["Ga", 0.0, 0.5, 0.1117], ["Ga", 0.1667, 0.8333, 0.1117], ["Ga", 0.0, 0.0, 0.1117], ["Ga", 0.1667, 0.3333, 0.1117], ["Ga", 0.3333, 0.6667, 0.1117], ["Ga", 0.3333, 0.1667, 0.1117], ["Ga", 0.5, 0.5, 0.1117], ["Ga", 0.6667, 0.8333, 0.1117], ["Ga", 0.5, 0.0, 0.1117], ["Ga", 0.6667, 0.3333, 0.1117], ["Ga", 0.8333, 0.6667, 0.1117], ["Ga", 0.8333, 0.1667, 0.1117], ["N", 0.1667, 0.6667, 0.1254], ["N", 0.3333, 1.0, 0.1254], ["N", 0.1667, 0.1667, 0.1254], ["N", 0.3333, 0.5, 0.1254], ["N", 0.5, 0.8333, 0.1254], ["N", 0.5, 0.3333, 0.1254], ["N", 0.6667, 0.6667, 0.1254], ["N", 0.8333, 1.0, 0.1254], ["N", 0.6667, 0.1667, 0.1254], ["N", 0.8333, 0.5, 0.1254], ["N", 0.0, 0.8333, 0.1254], ["N", 1.0, 0.3333, 0.1254], ["Ga", 0.1667, 0.6667, 0.1675], ["Ga", 0.3333, 1.0, 0.1675], ["Ga", 0.1667, 0.1667, 0.1675], ["Ga", 0.3333, 0.5, 0.1675], ["Ga", 0.5, 0.8333, 0.1675], ["Ga", 0.5, 0.3333, 0.1675], ["Ga", 0.6667, 0.6667, 0.1675], ["Ga", 0.8333, 1.0, 0.1675], ["Ga", 0.6667, 0.1667, 0.1675], ["Ga", 0.8333, 0.5, 0.1675], ["Ga", 0.0, 0.8333, 0.1675], ["Ga", 1.0, 0.3333, 0.1675], ["N", 0.0, 0.5, 0.1813], ["N", 0.1667, 0.8333, 0.1813], ["N", 0.0, 0.0, 0.1813], ["N", 0.1667, 0.3333, 0.1813], ["N", 0.3333, 0.6667, 0.1813], ["N", 0.3333, 0.1667, 0.1813], ["N", 0.5, 0.5, 0.1813], ["N", 0.6667, 0.8333, 0.1813], ["N", 0.5, 0.0, 0.1813], ["N", 0.6667, 0.3333, 0.1813], ["N", 0.8333, 0.6667, 0.1813], ["N", 0.8333, 0.1667, 0.1813], ["Ga", 0.0, 0.5, 0.2233], ["Ga", 0.1667, 0.8333, 0.2233], ["Ga", 0.0, 0.0, 0.2233], ["Ga", 0.1667, 0.3333, 0.2233], ["Ga", 0.3333, 0.6667, 0.2233], ["Ga", 0.3333, 0.1667, 0.2233], ["Ga", 0.5, 0.5, 0.2233], ["Ga", 0.6667, 0.8333, 0.2233], ["Ga", 0.5, 0.0, 0.2233], ["Ga", 0.6667, 0.3333, 0.2233], ["Ga", 0.8333, 0.6667, 0.2233], ["Ga", 0.8333, 0.1667, 0.2233], ["N", 0.1667, 0.6667, 0.2371], ["N", 0.3333, 1.0, 0.2371], ["N", 0.1667, 0.1667, 0.2371], ["N", 0.3333, 0.5, 0.2371], ["N", 0.5, 0.8333, 0.2371], ["N", 0.5, 0.3333, 0.2371], ["N", 0.6667, 0.6667, 0.2371], ["N", 0.8333, 1.0, 0.2371], ["N", 0.6667, 0.1667, 0.2371], ["N", 0.8333, 0.5, 0.2371], ["N", 0.0, 0.8333, 0.2371], ["N", 1.0, 0.3333, 0.2371], ["H", 0.3333, 1.0, 0.259], ["H", 0.1667, 0.1667, 0.259], ["H", 0.3333, 0.5, 0.259], ["H", 0.5, 0.8333, 0.259], ["H", 0.6667, 0.6667, 0.259], ["H", 0.6667, 0.1667, 0.259], ["H", 0.8333, 0.5, 0.259], ["H", 0.0, 0.8333, 0.259], ["H", 1.0, 0.3333, 0.259], ["O", 0.4614, 0.4059, 0.8536], ["Ta", 0.0774, 0.4206, 0.6721], ["Ta", 0.8691, 0.7185, 0.8175], ["O", 0.5367, 0.472, 0.9633], ["Ta", 0.0098, 0.8248, 0.663], ["O", 0.3147, 0.7428, 0.7583], ["O", 0.7365, 0.7904, 0.8141], ["N", 0.4487, 0.8282, 0.9046], ["O", 0.1689, 0.6621, 0.9128], ["O", 0.9866, 0.9751, 0.7637], ["O", 0.2473, 0.9487, 0.745], ["Ta", 0.7323, 0.0312, 0.7288], ["O", 0.2334, 0.7703, 0.853], ["O", 0.2065, 0.3526, 0.8597], ["Ta", 0.0335, 0.169, 0.7725], ["Nb", 0.4139, 0.9664, 0.7662], ["Nb", 0.1415, 0.7384, 0.8168], ["O", 0.6145, 0.4245, 0.7514], ["O", 0.7172, 0.2128, 0.7271], ["Ta", 0.5988, 0.3607, 0.79], ["O", 0.3449, 0.4641, 0.8095], ["N", 0.6516, 0.3025, 0.8552], ["O", 0.8432, 0.2036, 0.9614], ["N", 0.9255, 0.3049, 0.8489], ["N", 0.1732, 0.9143, 0.904], ["Nb", 0.5052, 0.6724, 0.6601], ["N", 0.8542, 0.6607, 0.6433], ["O", 0.5188, 0.9812, 0.9615], ["N", 0.7004, 0.9196, 0.9161], ["O", 0.0811, 0.2837, 0.6976], ["N", 0.0178, 0.5136, 0.9577], ["O", 0.9657, 0.0715, 0.867], ["N", 0.1958, 0.1958, 0.741], ["Ta", 0.0813, 0.9871, 0.8733], ["N", 0.0258, 0.355, 0.9116], ["N", 0.5043, 0.94, 0.7288], ["O", 0.6945, 0.9123, 0.7594], ["O", 0.7438, 0.3153, 0.7975], ["O", 0.9046, 0.3909, 0.6881], ["O", 0.8373, 0.978, 0.7029], ["Ta", 0.8468, 0.3169, 0.9315], ["O", 0.3621, 0.5599, 0.7407], ["Ta", 0.2407, 0.3717, 0.7221], ["Nb", 0.6018, 0.282, 0.7247], ["Nb", 0.2962, 0.5702, 0.7828], ["N", 0.5464, 0.6641, 0.861], ["O", 0.4994, 0.163, 0.7589], ["N", 0.0072, 0.8445, 0.8437], ["O", 0.831, 0.4789, 0.9157], ["Ta", 0.5214, 0.8365, 0.9427], ["N", 0.963, 0.9682, 0.9582], ["O", 0.1615, 0.8565, 0.6415], ["O", 0.5216, 0.7224, 0.6994], ["Ta", 0.4804, 0.2253, 0.8742], ["O", 0.3639, 0.2101, 0.6419], ["O", 0.6493, 0.7915, 0.9643], ["O", 0.1557, 0.3724, 0.6417], ["Nb", 0.3754, 0.7361, 0.72], ["O", 0.3529, 0.6754, 0.9596], ["O", 0.6554, 0.9648, 0.8462], ["O", 0.4858, 0.7124, 0.7989], ["O", 0.6624, 0.3619, 0.6437], ["Ta", 0.841, 0.5085, 0.6694], ["O", 0.1824, 0.3822, 0.9623], ["Nb", 0.6236, 0.9924, 0.886], ["Ta", 0.2901, 0.2655, 0.8301], ["O", 0.0686, 0.9399, 0.6981], ["N", 0.5084, 0.5087, 0.6456], ["O", 0.6721, 0.4375, 0.6942], ["O", 0.6619, 0.0299, 0.6847], ["O", 0.1517, 0.3761, 0.7637], ["N", 0.8292, 0.6622, 0.9541], ["O", 0.2911, 0.1326, 0.9612], ["Ta", 0.6611, 0.4736, 0.9364], ["O", 0.647, 0.6306, 0.9137], ["N", 0.6739, 0.5332, 0.8125], ["N", 0.4684, 0.1691, 0.6947], ["N", 0.9586, 0.9623, 0.6458], ["O", 0.3601, 0.671, 0.6409], ["O", 0.6933, 0.3387, 0.9589], ["Ta", 0.8165, 0.998, 0.6626], ["O", 0.4803, 0.006, 0.6432], ["O", 0.5546, 0.9925, 0.7923], ["N", 0.5203, 0.359, 0.9054], ["N", 0.6609, 0.8337, 0.6435], ["Nb", 0.4849, 0.52, 0.8897], ["N", 0.1289, 0.8232, 0.9595], ["Ta", 0.4775, 0.0036, 0.6829], ["O", 0.2245, 0.5504, 0.6958], ["Nb", 0.6855, 0.9366, 0.8051], ["O", 0.3374, 0.5166, 0.9105], ["N", 0.2704, 0.1232, 0.8577], ["O", 0.2807, 0.8946, 0.7986], ["Nb", 0.1821, 0.4972, 0.9339], ["O", 0.1399, 0.1324, 0.9096], ["Nb", 0.5385, 0.5976, 0.8245], ["Ta", 0.1413, 0.016, 0.9382], ["O", 0.9266, 0.8589, 0.9038], ["N", 0.1617, 0.5908, 0.8025], ["O", 0.1228, 0.1868, 0.8081], ["Nb", 0.2926, 0.8513, 0.8895], ["O", 0.9279, 0.5831, 0.8347], ["N", 0.4183, 0.2556, 0.8046], ["O", 0.8585, 0.1615, 0.6425], ["O", 0.992, 0.4994, 0.6424], ["Nb", 0.4883, 0.3411, 0.6665], ["Ta", 0.8196, 0.381, 0.8349], ["Ta", 0.8062, 0.8306, 0.9338], ["O", 0.9919, 0.7389, 0.789], ["Nb", 0.0186, 0.6683, 0.9373], ["O", 0.8587, 0.0827, 0.7994], ["Ta", 0.0299, 0.2638, 0.8743], ["Ta", 0.1191, 1.0, 0.7355], ["N", 0.4643, 0.0424, 0.8834], ["O", 0.3197, 0.8206, 0.6899], ["O", 0.899, 0.1684, 0.7467], ["O", 0.3801, 0.3777, 0.6975], ["O", 0.7365, 0.178, 0.9043], ["O", 0.9623, 0.6676, 0.6908]]}, "definitions": "The barrier for holes is the channel's valence edge less the insulator's, and that for electrons is the insulator's conduction edge less the channel's. By our own rule, the glass's valence edge passes over one filled level for every 20 anions, which in oxides usually puts it 0.2 to 0.7 eV under the highest, and with nitrogen can put it further. Its conduction edge passes over up to as many empty levels that are spread over fewer than ten atoms.", "run_times": ["r²SCAN and HSE06 on the channel's crystal (4 atoms): 11 s on 16 vCPUs (Intel Xeon).", "melt, quench and vibrations of the glass with PET-MAD, 6 runs (95 atoms): 1,783 to 2,959 s each on 4 vCPUs (AMD EPYC).", "r²SCAN relaxation of the glass in the DFT code, 6 runs (95 atoms): 259 to 1,347 s each on 16 vCPUs (Intel Xeon).", "levels of the glass in the DFT code, once with HSE06 and twice with dielectric-dependent PBE0, 6 runs (95 atoms): 275 to 413 s each on 16 vCPUs (Intel Xeon).", "melt and quench of the insulator on the channel with PET-MAD, 10 runs (287 atoms): 957 to 2,280 s each on 16 vCPUs (AMD EPYC, Intel Xeon).", "r²SCAN relaxation of the stack in the DFT code, 10 runs (377 atoms): 342 to 1,362 s each on 16 vCPUs (Intel Xeon)."]}